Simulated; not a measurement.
{"formula": "Ca2Pd3GaGe4", "space_group": "P-4m2", "property": "Bader charges", "method": {"name": "r²SCAN, with Bader's analysis of the density", "program": "our DFT code", "known_error": "In our tests on over 100 crystals, our DFT code's and VASP's mean charges of an element differed by 0.01 e in the median, and by about 0.3 e at most, in perchlorates, where our DFT code's match a calculation with all the electrons."}, "notes": ["Sites are numbered by element in the order of the structure's list, and are given only where an element's atoms differ by 0.05 e or more.", "A Bader charge is not an oxidation state: in a salt it's usually smaller, and in an alloy it also counts how the atoms share the space.", "Our own script averages the atoms' charges, and gives any maximum of the density on a bond between two like atoms of a non-metal or metalloid to those atoms.", "Electrons between the atoms, as in an electride, count as an atom's unless the density has a maximum there."], "values": {"mean_charges_e": {"Ca": 1.43, "Pd": -0.8, "Ga": 0.18, "Ge": -0.16}, "charges_of_unlike_sites_e": {"Pd1": -0.64, "Pd2": -0.88, "Ge1": 0.09, "Ge2": 0.08, "Ge3": -0.41}, "mean_basin_volumes_Å3": {"Ca": 13.9, "Pd": 21.8, "Ga": 17.0, "Ge": 19.6}}, "structure": {"cell": {"a": 4.184, "c": 10.79}, "sites": [["Ca", "2g", 0, 0.5, 0.251], ["Pd", "1a", 0, 0, 0], ["Pd", "2g", 0, 0.5, 0.6317], ["Ga", "1b", 0.5, 0.5, 0], ["Ge", "1c", 0.5, 0.5, 0.5], ["Ge", "1d", 0, 0, 0.5], ["Ge", "2g", 0, 0.5, 0.8596]], "relaxed_in": "r²SCAN", "starting_structure": "a calculated one from the Alexandria database"}, "ground_state": {"method": "r²SCAN", "program": "our DFT code", "energy_above_hull_meV_per_atom": 44, "magnetic_order": "none"}, "run_times": {"this_property": ["Our DFT code, r²SCAN single point with Bader charges (10 atoms, 432 k-points): 40 s on 4 vCPUs (AMD EPYC)."]}}